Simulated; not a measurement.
{"formula": "PbB2Cl8", "space_group": "C2/c", "property": "orbital make-up of the electronic states", "method": {"name": "r²SCAN+rVV10, with Löwdin's projections of the states", "program": "our DFT code", "known_error": "In our tests on 61 crystals, our DFT code and VASP agreed within 0.05 eV on a centre and 1 point on a share nine times in ten, but another choice of orbitals often changes a share by 10 to 60% of itself, and typically moves a centre by 0.1 eV, or by 0.3 for an early metal's d and 0.7 for a metal's p."}, "notes": ["Our DFT code projects the states on free atoms' orbitals, made orthogonal by Löwdin's method, and our own script averages over energy, so counts and shares are approximate.", "A shell's centre is the mean energy of the middle 80% of its filled states, over all its element's atoms, and its marks are the means around their 10% and 90% points. Its count includes its share of the bonds, so a formally empty shell has one too.", "Energies are from the valence-band top, and states are counted down to −17 eV. A shell may have gaps between its marks, so its centre is a mean and needn't be a level. Weight in a distant band can pull a mark far out, and the centre too.", "The shares of the highest filled and the lowest empty state are means over any states that are degenerate with them. Those within 0.3 eV can differ, since a flatter band nearby can outweigh that state.", "The rest of the states lies in shells that aren't named, such as most elements' outer s, or in no orbital, as between the atoms.", "These states are calculated without spin–orbit coupling, which would split Pb 6p.", "The remaining notes are on the crystal's structure and ground state.", "Without spin–orbit coupling, the gap in r²SCAN+rVV10 of a halide of Tl or Pb is typically about 10% too narrow.", "With spin–orbit coupling a gap in r²SCAN+rVV10 is usually too narrow, so it needn't be nearer the real one than the gap without."], "values": {"filled_shells": {"Pb 6s": {"electrons_per_atom": 2.0, "centre_eV": -6.01, "lower_mark_eV": -7.2, "upper_mark_eV": -0.7}, "Pb 6p": {"electrons_per_atom": 1.2, "centre_eV": null, "lower_mark_eV": null, "upper_mark_eV": -1.4}, "B 2p": {"electrons_per_atom": 2.1, "centre_eV": null, "lower_mark_eV": null, "upper_mark_eV": -3.6}, "Cl 3p": {"electrons_per_atom": 5.2, "centre_eV": -1.95, "lower_mark_eV": -4.9, "upper_mark_eV": -0.3}}, "shares_within_0.3_eV_of_the_valence_band_top_percent": {"Cl 3p": 98, "Pb 6s": 1, "the rest": 1}, "shares_within_0.3_eV_of_the_conduction_band_bottom_percent": {"Pb 6p": 73, "Cl 3p": 15, "B 2p": 3, "the rest": 9}, "shares_of_the_highest_filled_state_percent": {"Cl 3p": 94, "Pb 6s": 5, "the rest": 1}, "shares_of_the_lowest_empty_state_percent": {"Pb 6p": 73, "Cl 3p": 13, "B 2p": 4, "the rest": 10}}, "structure": {"cell": {"a": 15.483, "b": 8.938, "c": 9.802, "beta": 128.1}, "sites": [["Pb", "4e", 0, 0.0385, 0.25], ["B", "8f", 0.1019, 0.2626, 0.0634], ["Cl", "8f", 0.0475, 0.1933, 0.5794], ["Cl", "8f", 0.1113, 0.4417, -0.0074], ["Cl", "8f", 0.1486, 0.2697, 0.2913], ["Cl", "8f", 0.1864, 0.1181, 0.056]], "relaxed_in": "r²SCAN+rVV10", "starting_structure": "a calculated one from the Alexandria database"}, "ground_state": {"method": "r²SCAN+rVV10", "program": "our DFT code", "energy_above_hull_meV_per_atom": 38, "magnetic_order": "none"}, "notes_on_the_results": {"notes": ["Part of Pb 6p lies far down, among the s bands, which pull its lower mark down to −15.1 eV, and can pull its centre too, which comes out at −4.15 eV, so neither is given as a value.", "Part of B 2p lies far down, among the s bands, which pull its lower mark down to −14.5 eV, and can pull its centre too, which comes out at −7.65 eV, so neither is given as a value."]}, "run_times": {"this_property": ["Our DFT code, r²SCAN+rVV10 single point with density of states (22 atoms, 4×4×4 k-mesh, 8×8×8 k-mesh for the density of states): 97 s on 16 vCPUs (Intel Xeon)."]}}